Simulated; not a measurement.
{"formula": "Na3Ni3IO8", "space_group": "R-3m", "property": "band gap", "method": {"name": "HSE06, without phonons or spin–orbit coupling, but for the values that name the coupling", "program": "dft", "known_error": "In our tests on 44 magnetic insulators of 3d metals, HSE06 missed the measured gap, mostly an edge of absorption, by 0.7 eV on average, and was usually too wide."}, "notes": ["That is with the moments along c, and is only an estimate, since a magnet's band edges may be other states in the two methods.", "Coordinates of k are in the reciprocal axes of the conventional cell.", "The remaining notes are on the crystal's structure and ground state.", "r²SCAN+U can choose the wrong magnetic order, or give one to a crystal that really has none."], "caution": "The crystal's structure or ground state is in some doubt; see the notes after the results.", "values": {"band_gap_eV": 2.45, "gap_type": "direct", "valence_top_at": "Γ", "conduction_bottom_at": "Γ", "least_direct_gap_eV": 2.45, "band_gap_with_spin_orbit_eV": 2.44, "sizes_of_the_largest_moments_within_atomic_spheres_μB": {"Ni": 1.7, "O": 0.14}}, "structure": {"cell": {"a": 6.113, "c": 16.245}, "sites": [["Na", "9d", 0.5, 0, 0.5], ["Ni", "9e", 0.5, 0, 0], ["I", "3a", 0, 0, 0], ["O", "6c", 0, 0, 0.2705], ["O", "18h", 0.1477, 0.8523, 0.0657]], "relaxed_in": "r²SCAN+U (U = 2.4 eV on Ni)", "starting_structure": "a calculated one from the Alexandria database"}, "ground_state": {"method": "r²SCAN+U", "program": "dft", "energy_above_hull_meV_per_atom": 30, "band_gap_eV": 1.37, "band_gap_with_spin_orbit_eV": 1.37, "magnetic_order": "ferromagnetic", "kind_of_order_is_decided_in_this_method": false}, "notes_on_the_results": {"notes": ["Both edges belong to the majority spin.", "The valence bands are as high at the zone-boundary point k = (0, 0, 1.5), to within 0.01 eV.", "The gap with spin–orbit coupling is HSE06's, less the 0.01 eV that the coupling takes from the gap in r²SCAN+U on this structure.", "The remaining notes are on the crystal's structure and ground state.", "The magnetic order is undecided, since the lowest states are too close to rank with confidence."]}, "run_times": {"this_property": ["HSE06 single point with band energies (15 atoms, 50 k-points, bands at 3 k-points, spin-polarised): 61 s on 16 vCPUs (Intel Xeon)."]}}